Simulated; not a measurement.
{"formula": "K3IrO4", "space_group": "I4/mmm", "property": "relaxed structure and formation energy", "method": {"name": "r²SCAN", "program": "The DFT code, and the DFT code for spin–orbit coupling, in r²SCAN's locally collinear form", "known_error": "On oxides and halides in our tests, it missed measured formation enthalpies by 0.07 eV per atom and volumes by 1% on average. Its competing phases and elements may have used any of our builds. Put on one zero, their energies agreed within 0.13 meV per atom in nine of ten, but about one magnetic run in fifty ended in another state."}, "notes": ["A learned potential took the relaxation's first steps, and DFT finished it. No distortion of lower symmetry was looked for, except any that an order of spins or orbitals brings, so the crystal may be unstable against one.", "The values with spin–orbit coupling rest on a further run, with no atom moved and the spins started along c. All the others leave it out.", "The hull is built from a list of measured and predicted phases of these elements, in the same method. Most of those were relaxed by a learned potential and then loosely by DFT, which in a few left the potential's cell as it was.", "In our tests the cohesive energies of 22 transition metals missed by 0.4 eV per atom on average, and a compound carries its elements' errors in proportion.", "A label such as K1 counts that element's sites, in the structure's order.", "The formation energy is relative to bcc K, fcc Ir and O₂ molecules.", "Our list of phases has no other structure of this formula, so none was compared.", "The magnetic orders were compared without spin–orbit coupling, which is strong on Ir, and can change which is lowest.", "r²SCAN can choose the wrong magnetic order, or give one to a crystal that really has none."], "caution": "Some of these results are doubtful; see the notes after them.", "structure": {"cell": {"a": 6.299, "c": 7.078}, "sites": [["K", "2a", 0, 0, 0], ["K", "4d", 0, 0.5, 0.25], ["Ir", "2b", 0, 0, 0.5], ["O", "8h", 0.2924, 0.2924, 0]], "relaxed_in": "r²SCAN", "before_relaxation": {"source": "a calculated one from the Alexandria database", "space_group": "I4/mmm", "cell": {"a": 6.387, "c": 7.296}, "sites": [["K", "2a", 0, 0, 0], ["K", "4d", 0, 0.5, 0.25], ["Ir", "2b", 0, 0, 0.5], ["O", "8h", 0.2924, 0.2924, 0]]}}, "values": {"formation_energy_eV_per_atom": -1.39, "energy_above_hull_meV_per_atom": 0, "cohesive_energy_eV_per_atom": 4.02, "band_gap_eV": 0.28, "gap_is_direct": false, "least_direct_gap_eV": 0.35, "density_g_per_cm3": 4.42, "volume_Å3_per_atom": 17.55, "magnetic_order": "ferromagnetic", "kind_of_order_is_decided_in_this_method": false, "net_moment_μB_per_formula_unit": 2.0, "formation_energy_with_spin_orbit_eV_per_atom": -1.395, "band_gap_with_spin_orbit_eV": 0.28, "dimensions_of_bonding": 3, "is_polar": false, "nearest_neighbours_Å": {"Ir–O": 1.85, "K–O": 2.6}, "neighbours": {"K1": "4 O at 2.60 Å [KO₄ square]", "K2": "8 O at 2.87 Å [distorted KO₈ cube]", "Ir": "4 O at 1.85 Å [IrO₄ square]", "O": "1 Ir at 1.85 Å and 5 K (1 at 2.60 and 4 at 2.87 Å)"}, "shortest_distances_of_other_pairs_Å": {"K–K": 3.54, "K–Ir": 3.54}, "lowest_mixture_of_other_formulas": [{"formula": "K4IrO4", "space_group": "C2/m", "share_of_atoms": 0.482, "formation_energy_eV_per_atom": -1.395, "structure_is_from": "the Materials Project"}, {"formula": "K3IrO5", "space_group": "C2/m", "share_of_atoms": 0.321, "formation_energy_eV_per_atom": -1.322, "structure_is_from": "our own calculations"}, {"formula": "K3Ir2O6", "space_group": "R-3", "share_of_atoms": 0.196, "formation_energy_eV_per_atom": -1.283}], "energy_above_that_mixture_meV_per_atom": -40}, "notes_on_the_results": {"notes": ["Another state ties with parallel spins, which are shown by convention.", "The relaxed crystal is itself among the listed phases, one from Alexandria.", "The magnetic order is undecided, since the lowest states are too close to rank with confidence.", "The gap depends on the order: in r²SCAN and on the same k-points, another state, with opposed spins and no net moment, has a gap that is 0.19 eV wider.", "The band gap is indirect, from the zone-boundary point k = (0.5, 0.5, 0) to the zone-boundary point k = (0, 0, 1). Both edges of the gap belong to the majority spin. The least direct gap within one spin lies at the zone-boundary point k = (0, 0, 1). Here k is in the reciprocal axes of the conventional cell.", "Spin–orbit coupling changes the gap by at most a third, and on average narrows the direct gaps by under a third of the least one, so the bands are taken not to be inverted by it.", "Without a U, the gap in r²SCAN of a compound with moments on an open d shell can be several times too narrow.", "The two runs' gaps are 0.28 eV with the coupling and 0.31 eV without it. The gap with the coupling is given as it stands, so its difference from the ground state's own gap includes the change of PAW data.", "With spin–orbit coupling, Ir's spin density can point many ways within each atom, and r²SCAN has no unique form for that. The run with it takes the locally collinear form, which follows the spin's direction at each point. The gap and Ir's spin can depend strongly on that choice, and on the code. The projected form, which is the DFT code's default and takes only the spin along one axis, tends to give narrower gaps, and the multicollinear form wider ones. None is known to be the most accurate. We haven't tested this form's energies or densities of states against another code."]}, "run_times": {"relaxation_and_ground_state": ["The learned potential PET-MAD, first guess at the structure, which DFT may not use (8 atoms): 11 s on 4 vCPUs (Intel Xeon).", "r²SCAN single point, 12 runs: from 4 s (8 atoms, 4×4×4 k-mesh, spin-polarised) to 41 s (32 atoms, 32 k-points, spin-polarised, light settings) on 4 vCPUs, summing to 2.6 min.", "r²SCAN relaxation (8 atoms, 5×5×5 k-mesh, spin-polarised, 6 steps): 21 s on 4 vCPUs (Intel Xeon Platinum 8259CL).", "r²SCAN single point with band energies, 2 runs (8 atoms, 360 k-points, spin-polarised): 14 s (bands at 7 k-points) and 29 s (bands at 94 k-points) on 4 vCPUs (Intel Xeon).", "r²SCAN single point with band energies (8 atoms, 5×5×5 k-mesh, bands at 13 k-points, spin-polarised): 32 s on 4 vCPUs (Intel Xeon).", "r²SCAN+SOC single point with band energies (8 atoms, 5×5×5 k-mesh, bands at 13 k-points, with a search for the band edges over many further k-points): 49 s on 4 vCPUs (Intel Xeon).", "Together these used 21 vCPU-minutes."]}}